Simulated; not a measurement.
{"formula": "Y2MgSnO6", "space_group": "R3", "property": "electric field gradients and quadrupole couplings", "method": {"name": "r²SCAN", "program": "dft", "known_error": "In our tests on 74 crystals, 83 quadrupole couplings of various elements lay typically 10% from the measured ones, and within 25% four times in five, though small ones can be far off."}, "notes": ["The gradients are for atoms at rest. Vzz is the tensor's principal value of largest size. A coupling is the size of eQVzz/h, for the isotope's tabulated quadrupole moment Q (Stone, IAEA, INDC(NDS)-0833, 2021). A site's number counts its element's sites in the structure's order.", "Spin–orbit coupling is left out, which can move the gradients at and beside Sn. In our tests it moved some heavy elements' by next to nothing, and Bi's in Bi₂Se₃ by over half.", "The remaining notes are on the crystal's structure and ground state.", "The gap in r²SCAN is typically 20 to 30% too narrow, by our tests."], "values": {"sites": {"Y1": {"Vzz_1e21_V_per_m2": 9.83, "asymmetry": 0.0}, "Y2": {"Vzz_1e21_V_per_m2": 8.76, "asymmetry": 0.0}, "Mg": {"Vzz_1e21_V_per_m2": 0.45, "asymmetry": 0.0, "Vzz_axis": "along c", "isotope": "25Mg", "quadrupole_coupling_size_MHz": 2.18, "highest_NQR_line_MHz": 0.653}, "Sn": {"Vzz_1e21_V_per_m2": 1.71, "asymmetry": 0.0}, "O1": {"Vzz_1e21_V_per_m2": 5.74, "asymmetry": 0.24, "isotope": "17O", "quadrupole_coupling_size_MHz": 3.55, "highest_NQR_line_MHz": 1.05}, "O2": {"Vzz_1e21_V_per_m2": 4.32, "asymmetry": 0.38, "isotope": "17O", "quadrupole_coupling_size_MHz": 2.68, "highest_NQR_line_MHz": 0.781}}}, "structure": {"cell": {"a": 5.532, "c": 14.169}, "sites": [["Y", "3a", 0, 0, 0], ["Y", "3a", 0, 0, 0.5001], ["Mg", "3a", 0, 0, 0.2222], ["Sn", "3a", 0, 0, 0.7188], ["O", "9b", 0.0628, 0.3497, 0.7886], ["O", "9b", 0.0645, 0.7068, 0.2894]], "relaxed_in": "r²SCAN", "starting_structure": "a calculated one from the Alexandria database"}, "ground_state": {"method": "r²SCAN", "program": "dft", "energy_above_hull_meV_per_atom": 67, "magnetic_order": "none"}, "run_times": {"this_property": ["r²SCAN single point with electric field gradients (10 atoms, 7×7×7 k-mesh): 10 s on 4 vCPUs (AMD EPYC)."]}}